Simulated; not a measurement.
{"step": "MoO2Br2* → MoO2Br* + Br*", "face": "tetragonal MoSi₂(112)", "about": "Part of a network of reactions for the thermal atomic layer deposition of MoSi2 on itself. The slab was cut from the crystal at rev-vdW-DF2's lattice (a = 3.215, c = 7.867 Å), and is 8.3 Å thick, with its lowest 57% of atoms held and Si outermost. In rev-vdW-DF2 it had the lowest surface energy of 19 endings of 9 low-index faces that aren't polar, each in its smallest cell, at chemical potentials midway between those of the film's equilibria with its two neighbouring solids. In rev-vdW-DF2's tests of this slab with Cl, CO and an adatom, a finer k-mesh than the energies' moved an energy of adsorption by up to 0.02 eV (1.8%), a wider cell (where the site was the same) by 0.03 eV (2.3%), and more held layers by 0.09 eV (7.4%), where the percentages are of those energies' mean size. Its outer atoms shift off their symmetric places, in patterns that lie within 0.02 eV a cell of one another. The film is taken to be this form of the crystal, though it may grow in another, or be amorphous.", "method": "Plane-wave PAW DFT in our DFT code. rev-vdW-DF2 made the structures and vibrations, from starts that learned potentials proposed, and r²SCAN+rVV10, optB88-vdW and RPBE are single points on those structures. optB88-vdW is close kin to rev-vdW-DF2, so their agreement shows little, and RPBE has no dispersion, so it binds large fragments too weakly. A star marks what is adsorbed. Each fragment is alone in its cell on a clean face, where a film that grows is crowded and rough. Energies are electronic, with no zero-point energy unless they say so. The slab is Mo24Si60, with its lowest 48 atoms held, in a cell of 1.24 nm² by 25 Å, with a dipole correction. Its k-mesh is 2×2 shifted for structures and 3×3 for energies, which are extrapolated from a Gaussian smearing of 0.2 eV. Each energy had a search for lower electronic states. rev-vdW-DF2's also tested for a magnet, and the other methods have spin only where it found one. Wavenumbers are with the slab held still, so by the reduced mass the stretch of a bond to one of its atoms is too low, by up to about half where that atom is much the lighter. Reactants and products are each at their lowest found, and apart, from runs that aren't among those timed here. For a metal complex that any cycle doses, a whole silane, H2, O2, O3 and N2O, that is only among the forms in which it lands from the gas. Free molecules and solids were relaxed in rev-vdW-DF2 too, in cells and meshes of their own, and each method has one cutoff for them and the slab. Atoms count as bonded within 1.22 times the sum of their covalent radii plus 0.1 Å, and hollows of different stacking aren't told apart.", "search": "The learned potential PET-MAD began 18 scans and 40 guesses with the bonds half made, and refined the lowest, which it also tried at 24 other places. Another learned potential climbed from 32 copies of the lowest tops. DFT tried 2 of the lowest paths, and a lower one may exist. Moves between sites and conformers are taken to be faster than the step. One calculator jumped between all these structures, which is the likely cause of any warning on its trajectory's energy.", "known_errors": ["Against 15 barriers of small molecules on Ru, Rh, Ir and NiAl, derived from measurements (three are those of functionals that match molecular beams, one of them RPBE), the mean absolute error was 0.41 eV (46% of the mean size) in rev-vdW-DF2, 0.50 (55%) in r²SCAN+rVV10, 0.35 (39%) in optB88-vdW and 0.16 (18%) in RPBE. On average rev-vdW-DF2 put the 7 from the gas 0.56 eV (77%) too low, the 5 splittings on the surface 0.29 eV (31%) too low and the 3 recombinations 0.28 eV (22%) too high. In rev-vdW-DF2, 29 differences between them of over 0.2 eV (0.87 on average) were 58% off, and 86% had the right sign. So rev-vdW-DF2 missed our pass mark (0.2 eV and 25%, with differences under 50% off and 85% right in sign). RPBE met it. Trends between faces are barely tested. No measured case had a halogen, a precursor or a large ligand, or was on Mo or a silicide.", "In all 26 whole reactions that were checked against tabulated enthalpies (of metal halides, carbonyls and RuO₄), all four methods put the way from the gaseous precursor to the film too far uphill, by a mean 1.6 to 1.9 eV a molecule (47% to 57% of the mean size). Their spread doesn't show this error, and how it's shared among the steps is unknown.", "A random 162 steps were searched again on PET-MAD alone, about three times as hard and from another seed. In rev-vdW-DF2 its top was over 0.1 eV lower (about 14% of a typical barrier) in 24, and that much higher in 11. Only 10 of the lower ones were converged saddles that lead to the products, and those were at most 0.5 eV lower.", "As a test of the program alone, VASP made r²SCAN+rVV10 single points on the same structures for 1099 steps of smaller fragments without spin. Its barriers differed from our DFT code's by a mean 0.004 eV (0.6% of their mean size), and by at most 0.03."], "outcome": "The top is a saddle that was converged on DFT's forces, with a negative curvature along its mode. DFT relaxations from its two sides gave the structures before and after it. Those could stop at 0.05 eV/Å, so either may be a shelf and no true minimum.", "top_above_the_reactants_eV": {"rev-vdW-DF2": 0.11, "r²SCAN+rVV10": -0.08, "optB88-vdW": 0.15, "RPBE": 0.11, "range": "0.23 eV, 204% of their mean size (0.23 eV without RPBE)"}, "top_above_the_free_molecule_eV": {"rev-vdW-DF2": -2.93, "r²SCAN+rVV10": -3.42, "optB88-vdW": -2.95, "RPBE": -1.32, "range": "2.10 eV, 79% of their mean size (0.49 eV without RPBE)", "signs": "agree"}, "reaction_energy_eV": {"rev-vdW-DF2": -1.07, "r²SCAN+rVV10": -1.29, "optB88-vdW": -1.01, "RPBE": -1.37, "range": "0.36 eV, 30% of their mean size (0.28 eV without RPBE)", "signs": "agree"}, "rates": {"about": "By transition-state theory, at kT/h over the highest in free energy of the top and the two sides, with no tunnelling, diffusion or count of equivalent paths. Where two fragments meet, a constant is per site, and is to be multiplied by both coverages. The adsorbate's atoms vibrate harmonically on a rigid slab, with imaginary modes and those under 50 cm⁻¹ raised to that, which understates the entropy of what is loosely bound.", "°C": [200, 300, 400], "forward": {"rev-vdW-DF2_zero_point_change_to_the_top_eV": -0.02, "rev-vdW-DF2_prefactor_over_the_top_at_300_°C_per_s": "2.9e+12", "log10_rate_constant_per_s": {"rev-vdW-DF2": [11.5, 11.7, 11.8], "r²SCAN+rVV10": [13.0, 13.1, 13.1], "optB88-vdW": [11.1, 11.3, 11.5], "RPBE": [11.5, 11.7, 11.8], "range": [1.9, 1.8, 1.6], "range_without_RPBE": [1.9, 1.8, 1.6]}}, "backward": {"rev-vdW-DF2_zero_point_change_to_the_top_eV": -0.01, "rev-vdW-DF2_prefactor_over_the_top_at_300_°C_per_s": "1.7e+12", "log10_rate_constant_per_s": {"rev-vdW-DF2": [-0.3, 1.9, 3.5], "r²SCAN+rVV10": [-1.1, 1.4, 3.2], "optB88-vdW": [0.0, 2.1, 3.7], "RPBE": [-3.4, -0.7, 1.3], "range": [3.4, 2.8, 2.4], "range_without_RPBE": [1.1, 0.7, 0.5]}}, "from_the_gas": {"about": "Of an ideal gas that is trapped at every collision, and then either leaves or takes this step, on 15 sites a nm².", "collisions_per_site_and_s_at_10_Pa": [4800.0, 4300.0, 4000.0], "log10_chance_per_collision": {"rev-vdW-DF2": [0.0, 0.0, 0.0], "r²SCAN+rVV10": [0.0, 0.0, 0.0], "optB88-vdW": [0.0, 0.0, 0.0], "RPBE": [0.0, 0.0, 0.0], "range": [0.0, 0.0, 0.0], "range_without_RPBE": [0.0, 0.0, 0.0]}}}, "in_rev-vdW-DF2": {"apart": {"MoO2Br2*": "Mo to 1 Mo and 3 Si; Br to 1 Si; O to 1 Si (×2)", "MoO2Br*": "Mo to 2 Mo and 5 Si; O to 1 Si (×2)", "Br*": "Br to 1 Si"}, "along_the_path": {"before": {"eV_against_the_top_on_the_structures_mesh": -0.03, "parting_Mo1–Br3_Å": 2.83, "bonded": "Mo to 1 Mo and 4 Si; Br to 1 Si; O to 1 Si; O to 2 Si"}, "top": {"eV_against_the_top_on_the_structures_mesh": 0.0, "parting_Mo1–Br3_Å": 3.33, "bonded": "Mo to 2 Mo and 5 Si; Br to 1 Si; O to 1 Si; O to 2 Si"}, "after": {"eV_against_the_top_on_the_structures_mesh": -0.17, "parting_Mo1–Br3_Å": 4.28, "bonded": "Mo to 2 Mo and 5 Si; Br to 1 Si; O to 1 Si; O to 2 Si"}}, "at_the_top": {"bonds_to_the_slab_Å": {"Mo1–Si(s)": [2.46, 2.66, 2.78, 3.17, 3.17], "Mo1–Mo(s)": [3.01, 3.46], "Br3–Si(s)": [2.35], "O4–Si(s)": [1.66], "O5–Si(s)": [1.79, 1.81]}, "own_bonds_Å": {"Mo1–Br2": 2.48, "Mo1–O4": 1.97, "Mo1–O5": 2.08}, "bader_charge_e": -2.69, "bader_charges_e": {"Mo1": 1.16, "Br2": -0.45, "Br3": -0.58, "O4": -1.33, "O5": -1.51}, "work_function_eV": {"clean": 4.58, "with_it": 5.13}, "d_band_centre_of_the_bonded_atoms_when_clean_eV": -0.28, "moment_of_the_cell_μB": 0.37, "largest_move_of_a_slab_atom_Å": 0.57, "wavenumbers_cm-1": "42i 42 51 59 91 118 167 173 187 241 373 395 494 498 628", "structure_Å": "Mo1 0.00 0.00 0.95; Br2 1.84 -0.58 2.51; Br3 0.59 2.96 2.35; O4 -1.84 0.38 1.54; O5 -0.45 -2.03 0.86; Si(s) 0.01 -0.45 -1.68; Mo(s) -0.75 1.95 -1.22; Mo(s) 2.44 -1.28 -1.14; Si(s) 1.64 1.20 -0.45; Si(s) -1.73 -2.30 -0.38; Si(s) -2.56 0.64 0.07; Si(s) 0.88 -2.90 0.03; Si(s) 0.82 3.61 0.11"}}, "notes": ["In r²SCAN+rVV10 the top lies below the reactants or the products, so the barrier is only the rise to the higher of those."], "doubts": ["Some of these results are doubtful; see the notes after them."], "notes_on_the_results": {"doubts": ["MoO2Br* moves distant atoms of the slab by up to 0.41 Å, so its energy may include a change of the face itself."]}, "run_times": ["a search for a fragment's poses with the learned potential PET-MAD (89 atoms): 1,101 s on 16 vCPUs (AMD EPYC).", "a search for a step's saddles with the learned potential PET-MAD (89 atoms): 1,097 s on 16 vCPUs (AMD EPYC).", "rev-vdW-DF2 search for a saddle and its ends in our DFT code, with the learned potential PET-MAD choosing the steps (89 atoms): 1,132 s on 16 vCPUs (AMD EPYC).", "rev-vdW-DF2 relaxation of a slab in our DFT code (84 atoms): 23 s on 16 vCPUs (AMD EPYC).", "rev-vdW-DF2 single point on a slab in our DFT code, with a search for lower electronic states, 3 runs (84 to 89 atoms): 16 to 357 s each on 16 vCPUs (AMD EPYC).", "r²SCAN+rVV10 single point on a slab in our DFT code, with a search for lower electronic states, 2 runs (84 to 89 atoms): 92 to 346 s each on 16 vCPUs (AMD EPYC).", "optB88-vdW single point on a slab in our DFT code, with a search for lower electronic states, 2 runs (84 to 89 atoms): 29 to 322 s each on 16 vCPUs (AMD EPYC).", "RPBE single point on a slab in our DFT code, with a search for lower electronic states, 2 runs (84 to 89 atoms): 41 to 248 s each on 16 vCPUs (AMD EPYC).", "searches for saddles and their ends with a learned potential, and not DFT (89 atoms): 16 s on one shared H100.", "rev-vdW-DF2 force constants of an adsorbate by finite differences in our DFT code (89 atoms): 696 s on 16 vCPUs (AMD EPYC)."]}